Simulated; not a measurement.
{"formula": "Ag3AsS4", "space_group": "Pmn2_1", "property": "electric field gradients and quadrupole couplings", "method": {"name": "r²SCAN", "program": "dft", "known_error": "In our tests on 74 crystals, 83 quadrupole couplings of various elements lay typically 10% from the measured ones, and within 25% four times in five, though small ones can be far off."}, "notes": ["The gradients are for atoms at rest. Vzz is the tensor's principal value of largest size. A coupling is the size of eQVzz/h, for the isotope's tabulated quadrupole moment Q (Stone, IAEA, INDC(NDS)-0833, 2021). A site's number counts its element's sites in the structure's order.", "The remaining notes are on the crystal's structure and ground state.", "r²SCAN puts Cu's and Ag's filled d levels too high, so such a compound's gap is typically 0.6 to 1.1 eV too narrow, and can close."], "caution": "Some of these results are doubtful; see the notes after them.", "structure": {"cell": {"a": 7.818, "b": 6.987, "c": 6.613}, "sites": [["Ag", "2a", 0, 0.1499, 0], ["Ag", "4b", 0.2326, 0.3091, 0.4593], ["As", "2a", 0, 0.8141, 0.4786], ["S", "2a", 0, 0.1026, 0.6098], ["S", "2a", 0, 0.8133, 0.1478], ["S", "4b", 0.2293, 0.6589, 0.5833]], "relaxed_in": "r²SCAN", "starting_structure": "a measured one from the Crystallography Open Database"}, "values": {"sites": {"Ag1": {"Vzz_1e21_V_per_m2": 3.79, "asymmetry": 0.45}, "Ag2": {"Vzz_1e21_V_per_m2": 5.6, "asymmetry": 0.96}, "As": {"Vzz_1e21_V_per_m2": -0.33, "asymmetry": 0.24, "Vzz_axis": "at 22° to its shortest bond (to S)", "isotope": "75As", "quadrupole_coupling_size_MHz": 2.51, "highest_NQR_line_MHz": 1.27}, "S1": {"Vzz_1e21_V_per_m2": 20.3, "asymmetry": 0.19, "isotope": "33S", "quadrupole_coupling_size_MHz": 34.1, "highest_NQR_line_MHz": 17.2}, "S2": {"Vzz_1e21_V_per_m2": 21.3, "asymmetry": 0.05, "isotope": "33S", "quadrupole_coupling_size_MHz": 35.7, "highest_NQR_line_MHz": 17.8}, "S3": {"Vzz_1e21_V_per_m2": 19.2, "asymmetry": 0.14, "isotope": "33S", "quadrupole_coupling_size_MHz": 32.2, "highest_NQR_line_MHz": 16.1}}}, "ground_state": {"method": "r²SCAN", "program": "dft", "energy_above_hull_meV_per_atom": 0, "magnetic_order": "none"}, "notes_on_the_results": {"notes": ["By Löwdin's projections, As's p orbital along the axis of Vzz holds 0.90 electrons, and the two across it 0.91 each on average. These counts move charge from anions to cations, so they compare only between sites with like neighbours, and to about 0.03 electron. So small an imbalance says little about the gradient.", "Where the asymmetry is near 1, Vzz's sign and axis say little."]}, "run_times": {"this_property": ["r²SCAN single point with electric field gradients (16 atoms, 120 k-points): 21 s on 4 vCPUs (AMD EPYC).", "r²SCAN single point (16 atoms, 120 k-points): 37 s on 4 vCPUs (AMD EPYC).", "Together these used 3.9 vCPU-minutes."]}}